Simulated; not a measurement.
{"title": "the first reaction of Cl₂ near the Si–Si back bond of (*Si)₂(*SiCl)SiCl, on Si(100)-(2×1), with one Cl on each dimer atom (strained by -2%)", "sort": "an etchant's first reaction at a bond", "process": "chemical etching, by neutral molecules or atoms in a vacuum, with no ions, light or solvent", "equation": "the surface + Cl₂(g) → Cl (held as an anion, with a Bader charge of -0.6, near the surface but with no covalent bond to it) + Cl (on the site's own Si49 and its neighbour Si52), with the surface's Si49–Si52 parted", "notation": "A star marks an atom that is bound to the rest of the solid, a dot a dangling bond, and (g) one molecule or atom in the gas.", "surface": "Si(100)-(2×1), with one Cl on each dimer atom. The slab was compressed by 2% along both directions of its plane, and its held atoms kept their heights.", "molecules": ["Cl₂, chlorine"], "method": {"slab": "The slab was cut from the bulk crystal, with 7 atomic layers and an H-capped back. The lowest 2 layers and their H are held. For this record DFT relaxed all but the 32 held atoms of the slab's 80 (Si₅₆H₁₆Cl₈), in a periodic cell of 10.65 by 10.65 Å at 90° (1.14 nm²) that is 30 Å high. The cell's sides and the held atoms' places were set beforehand, with our DFT code, another plane-wave PAW code.", "dft": "Plane-wave PAW DFT in VASP 6.6.1, with a cutoff of 500 eV, a 2×2 mesh of k-points shifted from Γ by 0.5 and 0.5 of a step, Gaussian smearing of 0.01 eV and a dipole correction. Each gas is one molecule in a box, at the same cutoff. The PAW datasets are VASP's Cl_h, H_GW and Si, whose projectors are applied in real space on slabs. Structures were converged on r²SCAN+rVV10's own forces, to 0.03 eV/Å unless a doubt says otherwise, by our optimiser, in which a learned potential only chooses the next point. Each energy is then a single point from a fresh start, with its total moment held at a whole number. Where a closed shell on a slab had orbitals that polarise easily, or a narrow gap, a start with opposed moments was tried too, and a triplet if that won, if the gap was narrow or, in r²SCAN+rVV10, if one atom had filled and empty levels close together. A molecule with a small gap was tried at other total moments. Other methods began from r²SCAN+rVV10's moments, and on a slab kept an open shell's total. The lowest state is given, and that search can miss a lower one. The values in HSE06-D3(BJ), rev-vdW-DF2 and RPBE are such single points on r²SCAN+rVV10's structures, and not those methods' own minima or saddles. RPBE has no dispersion term, so can put a state that dispersion binds, as it does a large adsorbed molecule, far too high. Short launches in RPBE start each run, seed its spins, and print the charges of r²SCAN+rVV10's orbitals, which they then hold still. Their energies and forces, of which VASP can warn, aren't used. HSE06's exact exchange is on VASP's coarser grid (PRECFOCK = Fast), which by an estimate puts about 1% of such cases off by 0.02 to 0.05 eV, or over 10% of a small value.", "search": "Paths were searched with the potential PET-MAD (PET-MAD-S 1.6, learned from r²SCAN without spin), with D3(BJ) added. From 5 choices of reacting atoms it relaxed 107 poses with the bonds half made, tried to climb from 17 of them to saddles, and drove the bonds from 10 other starts, and found 6 paths, repeats included. The choices were of these sorts: end on; side on. 3 of the lowest paths were then tried in DFT. The record gives one that runs downhill from the gas if there is one, and otherwise the lowest, preferring those without side reactions. Each saddle has a negative curvature in DFT, and was followed down on both sides. A lower path, or another reaction altogether, may exist. Any barrier between the gas and the path's start wasn't searched for in DFT. Beside those counts, a second search from 33 new starts, with another learned potential, offered DFT two further paths. The path that is given came from it. Paths that begin after some other reaction were refused.", "clusters": "A value “on a cluster” is the slab's in HSE06-D3(BJ), plus the named method's less HSE06-D3(BJ)'s on H12Cl4Si9, which is cut from each structure around the reacting atoms, with H on its 12 cut bonds. A gas is its own cluster. Those runs are PySCF's, all-electron and scalar-relativistic (X2C), with density fitting and no counterpoise correction. The functionals are in x2c-TZVPPall with added diffuse functions, and the VV10 and rVV10 terms are evaluated on densities that were converged without them. Whatever the cluster leaves out, such as most of a molecule's binding by dispersion, stays the hybrid's. As a test of the cut, the change from r²SCAN+rVV10 to HSE06-D3(BJ) in the barrier differs by 0.02 eV between cluster and slab, or 3% of that value. In six steps of deposition, ωB97M-V's values on a cluster lay a mean 0.07 eV (6%) from its values on the whole slab in our DFT code, mostly binding more, and 0.19 eV (25%) for one adsorption.", "zero_point_terms": "They are harmonic, from the vibrations of 7 atoms at and around the reacting bonds, with all the others held. DFT's are from central differences of 0.03 Å, which soften the turning of an X–H, so that a free H₂'s or HF's reads up to about 200i cm⁻¹. "}, "known_errors": ["Where 17 saddles from the same search were set against experiments, mostly for small molecules on silicon and metals, r²SCAN+rVV10's energy from the gas was off by 0.38 eV on average (70% of their mean size), and too low in 16. Against seven measured activation energies of eliminations from silanes, halodisilanes and germanes in the gas, r²SCAN+rVV10 with zero-point terms was off by 0.18 eV on average (8%), and missed our mark on the changes between like reactions (0.28 eV off, or about 100% of their mean size). On those molecules ωB97M-V (7%) and CCSD(T) (5%) met our marks. The highest step of one atom's removal didn't predict the measured activation energies of eight whole etches of Si and SiO₂, and missed our mark. Three of those, all by halogens or their atoms, had a stage for which no path to a stable product was found, and the other five were off by 0.8 eV on average (about 80%). These checks, and any counts of repeated searches, are from calculations in our DFT code, another code. The quickest 26 of 28 steps that were searched afresh in both codes had the same sort of outcome, though in one a search found only a part of the path. Their r²SCAN+rVV10 barriers and other energies differed by a mean 0.018 eV (under 2%), and by at most 0.05 eV but for two reaction energies (0.13 and 0.28 eV), whose searches probably found different products. The other 2 weren't compared.", "In a random 44 steps with a whole barrier, a harder search from another seed moved that by a mean 0.04 eV (3%), and lowered no highest saddle by over 0.05 eV, but in two it found only a barrier 0.3 or 0.5 eV (5 or 48%) higher. Of eight with a partial or stray path, it lowered one by 1.05 eV (75% of those barriers' mean). Of 11 with no barrier, it gave a saddle in one. ", "Energies are electronic ones, extrapolated to no smearing, with no zero-point, thermal or entropy terms and no spin–orbit coupling. They hold for this slab and coverage, and the slab's size wasn't varied for this case.", "Only this bond was searched, so the etchant may react more easily at another. "], "doubts": ["Some of these results are doubtful; see the notes after them."], "reacting_bonds": {"mechanism_searched": "A search for the cleavage of just this bond found no path from the whole etchant and surface. So this one asked only for one Cl–Cl bond's parting beside it, and the equation tells what followed.", "how_the_search_began": "end on", "bonds_to_break": ["Cl81–Cl82"], "pairs_that_the_search_drew_together": ["Si49–Cl81"]}, "outcome": "One saddle was found on the path.", "values": [{"quantity": "barrier", "definition": "The energy of the saddle less that of the path's start.", "eV": {"r²SCAN+rVV10": 0.72, "HSE06-D3(BJ)": 0.89, "rev-vdW-DF2": 0.6, "RPBE": 1.3, "ωB97M-V on a cluster": 1.1}, "agreement": "The slab's 3 methods with dispersion span 0.29 eV, or 40% of r²SCAN+rVV10's value.", "zero_point_term_to_add_eV": {"r²SCAN+rVV10": -0.01}}, {"quantity": "saddle's energy from the gas", "definition": "The energy of the saddle less that of the reactants apart. It's negative where the saddle lies below the gas's level.", "eV": {"r²SCAN+rVV10": 0.54, "HSE06-D3(BJ)": 0.7, "rev-vdW-DF2": 0.42, "RPBE": 1.41, "ωB97M-V on a cluster": 0.94}, "agreement": "The slab's 3 methods with dispersion agree on the sign, and span 0.28 eV, or 52% of r²SCAN+rVV10's value. RPBE, without dispersion, has the same sign as r²SCAN+rVV10.", "zero_point_term_to_add_eV": {"r²SCAN+rVV10": 0.0}}, {"quantity": "reverse barrier", "definition": "The energy of the saddle less that of the path's end.", "eV": {"r²SCAN+rVV10": 0.61, "HSE06-D3(BJ)": 0.54, "rev-vdW-DF2": 0.48, "RPBE": 0.38, "ωB97M-V on a cluster": 0.65}, "agreement": "The slab's 3 methods with dispersion span 0.13 eV, or 21% of r²SCAN+rVV10's value.", "zero_point_term_to_add_eV": {"r²SCAN+rVV10": -0.03}}, {"quantity": "largest rise", "definition": "Each method's own largest rise from one state to a later one, between the reactants and the products, among the states that it calculated. In r²SCAN+rVV10 it's from the path's start to the saddle.", "eV": {"r²SCAN+rVV10": 0.72, "HSE06-D3(BJ)": 0.89, "rev-vdW-DF2": 0.6, "RPBE": 1.41, "ωB97M-V on a cluster": 1.1}, "agreement": "The slab's 3 methods with dispersion span 0.29 eV, or 40% of r²SCAN+rVV10's value.", "zero_point_term_to_add_eV": {"r²SCAN+rVV10": -0.01}}, {"quantity": "adsorption energy", "definition": "The energy of the path's start less that of the reactants apart. It's negative where the gas binds, before it reacts. Only places near the reacting sites were searched.", "eV": {"r²SCAN+rVV10": -0.18, "HSE06-D3(BJ)": -0.19, "rev-vdW-DF2": -0.18, "RPBE": 0.12, "ωB97M-V on a cluster": -0.16}, "agreement": "The slab's 3 methods with dispersion agree on the sign, and span 0.01 eV, or 6% of r²SCAN+rVV10's value. RPBE, without dispersion, has the opposite sign to r²SCAN+rVV10.", "zero_point_term_to_add_eV": {"r²SCAN+rVV10": 0.01}}, {"quantity": "reaction energy", "definition": "The energy of the path's end less that of the reactants apart. It's negative where the step releases energy. The product is the minimum in which this path ends, and may not be the lowest.", "eV": {"r²SCAN+rVV10": -0.07, "HSE06-D3(BJ)": 0.16, "rev-vdW-DF2": -0.06, "RPBE": 1.03, "ωB97M-V on a cluster": 0.29}, "agreement": "The slab's 3 methods with dispersion disagree on the sign, and span 0.23 eV. RPBE, without dispersion, has the opposite sign to r²SCAN+rVV10. ωB97M-V on a cluster has the opposite sign to r²SCAN+rVV10.", "zero_point_term_to_add_eV": {"r²SCAN+rVV10": 0.03}}], "rate_constants": {"about": "log₁₀ of rates in s⁻¹ over one saddle at one site, by harmonic transition-state theory. Each takes its method's energies, and r²SCAN+rVV10's quantum vibrations of the atoms that the zero-point terms cover, with those under 50 cm⁻¹ raised to that. The spread is that of the methods with dispersion. It isn't the whole error, since tunnelling, other paths, anharmonic motion and the other atoms' entropy are left out. None is given where a barrier is too low for the theory, or from a molecule that the method binds by under 3kT. They haven't been checked against measurements, and aren't rates of growth or etching.", "tables": [{"of": "From the gas over the saddle. It's for a free site and an ideal gas at 1 Torr, and holds while adsorbed molecules mostly desorb again. None is given where they would mostly fill the site.", "rates": [{"celsius": 25, "log10_per_second": {"r²SCAN+rVV10": -7.4, "HSE06-D3(BJ)": -10.1, "rev-vdW-DF2": -5.3, "RPBE": -22.1, "ωB97M-V on a cluster": -14.1}, "spread_in_decades": 8.8}, {"celsius": 250, "log10_per_second": {"r²SCAN+rVV10": -3.2, "HSE06-D3(BJ)": -4.7, "rev-vdW-DF2": -2.0, "RPBE": -11.6, "ωB97M-V on a cluster": -7.0}, "spread_in_decades": 5.0}, {"celsius": 600, "log10_per_second": {"r²SCAN+rVV10": -0.8, "HSE06-D3(BJ)": -1.7, "rev-vdW-DF2": -0.1, "RPBE": -5.8, "ωB97M-V on a cluster": -3.1}, "spread_in_decades": 3.0}]}, {"of": "From the path's start over the saddle. The molecule can desorb instead, so this doesn't rank gases by how readily they react.", "rates": [{"celsius": 25, "log10_per_second": {"r²SCAN+rVV10": -0.4, "HSE06-D3(BJ)": -3.2, "rev-vdW-DF2": 1.7, "RPBE": null, "ωB97M-V on a cluster": -6.8}, "spread_in_decades": 8.5}, {"celsius": 250, "log10_per_second": {"r²SCAN+rVV10": 4.8, "HSE06-D3(BJ)": 3.2, "rev-vdW-DF2": 5.9, "RPBE": null, "ωB97M-V on a cluster": 1.1}, "spread_in_decades": 4.8}]}, {"of": "Backwards from the path's end over the saddle.", "rates": [{"celsius": 25, "log10_per_second": {"r²SCAN+rVV10": 2.7, "HSE06-D3(BJ)": 3.9, "rev-vdW-DF2": 4.9, "RPBE": 6.6, "ωB97M-V on a cluster": 2.1}, "spread_in_decades": 2.8}, {"celsius": 250, "log10_per_second": {"r²SCAN+rVV10": 7.1, "HSE06-D3(BJ)": 7.7, "rev-vdW-DF2": 8.3, "RPBE": 9.2, "ωB97M-V on a cluster": 6.7}, "spread_in_decades": 1.6}, {"celsius": 600, "log10_per_second": {"r²SCAN+rVV10": 9.4, "HSE06-D3(BJ)": 9.8, "rev-vdW-DF2": 10.1, "RPBE": 10.7, "ωB97M-V on a cluster": 9.1}, "spread_in_decades": 1.0}]}]}, "states": {"about": "All of these are r²SCAN+rVV10's, unless a key names another method. An atom's number is its place in the cell, and a bonded neighbour is any atom within about 1.3 times the sum of the covalent radii, which at a saddle can be a mere contact. Energies count from the surface before the step, with any arriving gas far away. An imaginary wavenumber is from DFT's curvature along a direction that the optimiser's model gave, so its size is roughly a lower limit. A slab's gap and edges are those of the whole thin slab at its k-points, surface states and underside included, so they aren't the material's own. Those points omit Γ, so they can overstate even the slab's gap, and serve only to compare states. Where a molecule has no bound empty level, its LUMO is a state of its box. The dipole is the whole cell's, and is positive where its positive end is on top. Bader's charges are left out where their basins were doubtful, and on a slab with covalent bonds between like atoms, where their signs can mislead. Hirshfeld's are on another scale, and are usually several times smaller. ", "in_order": [{"state": "the surface before the step", "is": "a minimum", "bonded_neighbours_Å": {"Si49": "Cl73 2.05, Si48 2.33, Si41 2.33, Si52 2.40"}, "hirshfeld_charges_e": {"Si49": 0.1}, "gap_eV": {"r²SCAN+rVV10": 1.44, "HSE06-D3(BJ)": 1.89}, "band_edges_from_the_vacuum_eV": {"r²SCAN+rVV10": {"highest_filled": -6.03, "lowest_empty": -4.59}, "HSE06-D3(BJ)": {"highest_filled": -6.32, "lowest_empty": -4.43}}, "dipole_e_Å": -0.63}, {"state": "the arriving gas", "is": "a molecule of Cl₂", "lengths_Å": {"Cl81–Cl82": 1.99}, "bonded_neighbours_Å": {"Cl81": "Cl82 1.99", "Cl82": "Cl81 1.99"}, "hirshfeld_charges_e": {"Cl81": 0.0, "Cl82": 0.0}, "homo_lumo_gap_eV": {"r²SCAN+rVV10": 3.5, "HSE06-D3(BJ)": 4.8}}, {"state": "the path's start", "is": "a minimum", "energy_eV": -0.18, "lengths_Å": {"Cl81–Cl82": 1.99, "Si49–Cl81": 4.56}, "bonded_neighbours_Å": {"Si49": "Cl73 2.06, Si41 2.34, Si48 2.34, Si52 2.41", "Cl81": "Cl82 1.99", "Cl82": "Cl81 1.99"}, "hirshfeld_charges_e": {"Si49": 0.1, "Cl81": -0.01, "Cl82": -0.01}, "gap_eV": {"r²SCAN+rVV10": 1.44, "HSE06-D3(BJ)": 1.89}, "dipole_e_Å": -0.67}, {"state": "the saddle", "is": "a saddle", "energy_eV": 0.54, "lengths_Å": {"Cl81–Cl82": 2.12, "Si49–Cl81": 2.71}, "bonded_neighbours_Å": {"Si49": "Cl73 2.06, Cl81 2.71, Si48 2.34, Si41 2.35", "Cl81": "Cl82 2.12, Si52 2.70, Si49 2.71", "Cl82": "Cl81 2.12"}, "hirshfeld_charges_e": {"Si49": 0.11, "Cl81": 0.04, "Cl82": -0.07}, "gap_eV": {"r²SCAN+rVV10": 1.03, "HSE06-D3(BJ)": 1.57}, "dipole_e_Å": -0.72, "other_bonds_since_the_reactants": "Si52–Cl81 formed"}, {"state": "the path's end", "is": "a minimum", "energy_eV": -0.07, "lengths_Å": {"Cl81–Cl82": 2.61, "Si49–Cl81": 2.19}, "bonded_neighbours_Å": {"Si49": "Cl73 2.01, Cl81 2.19, Si41 2.31, Si48 2.31", "Cl81": "Si49 2.19, Si52 2.26", "Cl82": "none"}, "hirshfeld_charges_e": {"Si49": 0.17, "Cl81": 0.11, "Cl82": -0.45}, "gap_eV": {"r²SCAN+rVV10": 0.9, "HSE06-D3(BJ)": 1.31}, "dipole_e_Å": -1.39, "other_bonds_since_the_reactants": "Si52–Cl81 formed, and Si49–Si52 parted"}]}, "structures": {"about": "Positions in Å of the reacting groups and the atoms that hold them, with the vacuum along +z. The minima and saddles are r²SCAN+rVV10's. The slab is periodic in its plane, so two bonded atoms may be printed a cell apart.", "the path's start": "Si41 4.05 6.60 13.80; Si48 1.39 3.94 13.80; Si49 3.15 4.84 15.04; Si52 4.86 3.14 15.04; Cl73 2.65 5.38 16.97; Cl81 2.72 3.14 19.26; Cl82 2.76 1.60 20.52", "the saddle": "Si41 4.10 6.57 13.75; Si48 1.38 3.92 13.84; Si49 3.09 4.93 15.09; Si52 4.93 3.08 15.09; Cl73 2.34 6.16 16.56; Cl81 3.17 3.17 17.13; Cl82 2.59 2.58 19.08", "the path's end": "Si41 4.11 6.63 13.73; Si48 1.36 3.88 13.73; Si49 2.78 5.21 14.98; Si52 5.13 2.86 14.98; Cl73 1.67 6.33 16.22; Cl81 3.92 4.07 16.45; Cl82 3.06 4.93 18.76"}, "notes_on_the_results": {"doubts": ["By the path's end, Si49–Si52 parted too. The search didn't ask for that, and the energies include it."]}, "run_times": ["search for the step's paths with the learned potential PET-MAD and D3(BJ), 2 runs (82 atoms): 1,314 to 4,148 s each on 16 vCPUs (AMD EPYC).", "starts for a second search with the learned potential PET-MAD and D3(BJ), 2 runs (82 atoms): 178 to 238 s each on 8 vCPUs (AMD EPYC).", "searches for saddles and their ends with a learned potential, and not DFT, 2 runs (82 atoms): 137 to 165 s each on one shared H100.", "search for the lowest product with the learned potential PET-MAD and D3(BJ) (82 atoms): 184 s on 16 vCPUs (AMD EPYC).", "single points on a second search's paths with the learned potential PET-MAD and D3(BJ) (82 atoms): 32 s on 4 vCPUs (AMD EPYC).", "single points of a molecule or a capped cluster in HSE06-D3(BJ), ωB97M-V, r²SCAN+rVV10, in a triple-zeta basis, in PySCF, 4 runs (23 to 25 atoms): 245 to 356 s each on 16 vCPUs (AMD EPYC, Intel Xeon).", "single points of a molecule or a capped cluster in HSE06-D3(BJ), ωB97M-V, r²SCAN+rVV10, in a triple-zeta basis, in PySCF (2 atoms): 11 s on 8 vCPUs (Intel Xeon).", "search for open lines to the bond with the learned potential PET-MAD and D3(BJ) (82 atoms): 282 s on 16 vCPUs (Intel Xeon).", "search for an intact product with the learned potential PET-MAD and D3(BJ) (82 atoms): 254 s on 16 vCPUs (Intel Xeon)."]}